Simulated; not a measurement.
{"formula": "CaTe", "space_group": "Fm-3m", "property": "relaxed structure and ground state", "method": {"name": "BEEF-vdW", "program": "VASP 6.6.1", "in_general": "The crystal is relaxed with density functional theory in VASP, a plane-wave PAW code, using BEEF-vdW, a nonlocal van der Waals functional that was trained on molecules, solids and surfaces, with spin. DFT starts from a learned potential's guess (PET-MAD or PET-OMat) where that lies near the starting structure, and from the starting structure too where the guess goes far. A few collinear magnetic orders are tried wherever a moment survives, and the relaxation keeps the starting symmetry unless such an order lowers it. All this is at 0 K, for perfectly ordered crystals, without zero-point energy, spin–orbit coupling or a Hubbard U. VASP gives the energies, forces and stresses, and our own optimiser moves the atoms and the cell, with the stress corrected for the finite cutoff.", "caveats": ["Spin–orbit coupling, which is left out, may narrow this gap. In our tests on 257 tellurides, pooled over methods from PBE and r²SCAN to hybrids and G₀W₀, it took 0.2 eV off the gap in the median, and up to 0.6."]}, "values": {"volume_Å3_per_atom": 33.6, "density_g_per_cm3": 4.14, "formation_energy_eV_per_atom": -1.684, "band_gap_eV": 1.77, "least_direct_gap_eV": 2.78, "magnetic_order": "none"}, "structure": {"cell": {"a": 6.454}, "sites": [["Ca", "4a", 0, 0, 0], ["Te", "4b", 0.5, 0.5, 0.5]], "relaxed_in": "BEEF-vdW", "starting_structure": "a measured one from the Crystallography Open Database", "before_relaxation": {"space_group": "Fm-3m", "cell": {"a": 6.345}, "sites": [["Ca", "4a", 0, 0, 0], ["Te", "4b", 0.5, 0.5, 0.5]]}}, "measured": ["Measured at an unlisted temperature: a = 6.345 Å (Wyckoff, Crystal Structures, volume 1, 1963; COD 9008608). The relaxed volume is 5.2% larger."], "notes_on_the_results": {"notes": ["Relaxed CaTe: space group Fm-3m, 2 atoms in the primitive cell, 33.60 Å³ per atom, 4.14 g/cm³", "Neighbours: Ca has 6 Te at 3.23 Å [CaTe₆ octahedron]. Te has 6 Ca at 3.23 Å.", "Formation energy: −1.684 eV per atom, from fcc Ca (space group Fm-3m) and trigonal Te (space group P3_121).", "Magnetism: no moments survive from a start with parallel spins.", "Band gap (BEEF-vdW): 1.77 eV, indirect, from Γ to X. The least direct gap is 2.78 eV, at X. Spin–orbit coupling, which is left out, may narrow this gap. In our tests on 257 tellurides, pooled over methods from PBE and r²SCAN to hybrids and G₀W₀, it took 0.2 eV off the gap in the median, and up to 0.6."]}, "run_times": {"this_calculation": ["VASP, BEEF-vdW single point, 2 runs (2 atoms): 15 s (4×4×4 k-mesh, spin-polarised, light settings) and 17 s (7×7×7 k-mesh) on 16 vCPUs (AMD EPYC).", "The learned potential PET-OMat, finite-difference Hessian to precondition DFT's relaxation (2 atoms): 9 s on 4 vCPUs (AMD EPYC).", "VASP, BEEF-vdW relaxation (2 atoms, 4×4×4 k-mesh, 3 steps): 35 s on 16 vCPUs (Intel Xeon).", "VASP, BEEF-vdW single point with band energies (2 atoms, 5×5×5 k-mesh, bands at 91 k-points): 42 s on 16 vCPUs (AMD EPYC).", "Together these used 30 vCPU-minutes."]}}